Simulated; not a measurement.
{"formula": "Ni2MnIn", "space_group": "Fm-3m", "property": "relaxed structure and ground state", "method": {"name": "PBE", "program": "dft", "in_general": "The crystal is relaxed with density functional theory in a plane-wave PAW code, using PBE, a GGA functional, with spin. DFT starts from a learned potential's guess (PET-MAD or PET-OMat) where that lies near the starting structure, and from the starting structure too where the guess goes far. A few collinear magnetic orders are tried wherever a moment survives, and the relaxation keeps the starting symmetry unless such an order lowers it. All this is at 0 K, for perfectly ordered crystals, without zero-point energy, spin–orbit coupling, a Hubbard U or long-range dispersion forces."}, "values": {"volume_Å3_per_atom": 13.91, "density_g_per_cm3": 8.57, "formation_energy_eV_per_atom": -0.074, "band_gap_eV": 0.0, "magnetic_order": "ferromagnetic", "net_spin_moment_μB_per_formula_unit": 4.27, "largest_atomic_spin_moment_μB": 3.54}, "structure": {"cell": {"a": 6.06}, "sites": [["Ni", "8c", 0.25, 0.25, 0.25], ["Mn", "4a", 0, 0, 0], ["In", "4b", 0.5, 0.5, 0.5]], "relaxed_in": "PBE", "starting_structure": "a measured one from the Crystallography Open Database", "before_relaxation": {"space_group": "Fm-3m", "cell": {"a": 6.075}, "sites": [["Ni", "8c", 0.25, 0.25, 0.25], ["Mn", "4a", 0, 0, 0], ["In", "4b", 0.5, 0.5, 0.5]]}}, "measured": ["Measured at an unlisted temperature: a = 6.075 Å (Buschow et al., Journal of Magnetism and Magnetic Materials 38, 1, 1983; COD 1537968). The relaxed volume is 0.7% smaller."], "notes_on_the_results": {"notes": ["Relaxed Ni₂MnIn: space group Fm-3m, 4 atoms in the primitive cell, 13.91 Å³ per atom, 8.57 g/cm³", "Neighbours: Ni has 4 In at 2.62 Å, 4 Mn at 2.62 Å and 6 Ni at 3.03 Å. Mn has 8 Ni at 2.62 Å and 6 In at 3.03 Å. In has 8 Ni at 2.62 Å and 6 Mn at 3.03 Å.", "Formation energy: −0.074 eV per atom, from ferromagnetic fcc Ni (space group Fm-3m), α-Mn (space group I-43m, taken as ferrimagnetic, unlike the real metal) and tetragonal In (space group I4/mmm).", "Magnetism: ferromagnetic, with a net moment of 4.27 μB per formula unit (μ₀M = 0.895 T). The moments within atomic spheres, whose radii are about 0.4 of each atom's shortest bond and so grow with it, are Ni 0.35, Mn 3.54 μB.", "This is the lowest state found from six collinear starts. On the structure relaxed from parallel spins, rougher runs with fewer k-points give the states these energies in meV per Mn, by the share of Mn–Mn pairs that are opposed: parallel, 0; 1/4 at 4.28 Å and half at 6.06 Å, +42; 2/3 at 4.28 Å and 1/3 at 6.06 Å, +52; half at 4.28 Å and all at 6.06 Å, +52. With each relaxed and with the full k-points, the best other state of short period lies 56 meV per Mn higher. An order that turns over less often, as with two layers up and two down, or unevenly, as with one spin in four, lies closer to parallel spins, at +42 meV per Mn in the rougher runs, but isn't counted as the best other state. The list leaves out further states, from +79 up.", "Band gap (PBE): none, so it is a metal. The density of states at the Fermi level, averaged over about 0.1 eV, is 0.68 per eV per atom. Its spin polarisation is 33%, in favour of the minority spin."]}, "run_times": {"this_calculation": ["PBE single point, 7 runs (spin-polarised): from 4 s (4 atoms, 6×6×6 k-mesh) to 16 s (8 atoms, 864 k-points) on 4 vCPUs, summing to 68 s.", "PBE relaxation, 2 runs (4 atoms, spin-polarised, 5 steps): 8 s (9×9×9 k-mesh) and 17 s (16×16×16 k-mesh) on 4 vCPUs (AMD EPYC).", "PBE relaxation (8 atoms, 864 k-points, spin-polarised, 4 steps): 7 s on 16 vCPUs (AMD EPYC).", "PBE single point (4 atoms, 8×8×8 k-mesh, spin-polarised, light settings): 4 s on 4 vCPUs (AMD EPYC).", "PBE single point with band energies (4 atoms, 16×16×16 k-mesh, bands at 132 k-points, spin-polarised): 13 s on 4 vCPUs (AMD EPYC).", "Together these used 9.2 vCPU-minutes."]}}